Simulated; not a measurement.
{"formula": "Mg2Rh4SnGe", "space_group": "P4/mmm", "property": "plasma frequency and Fermi velocity", "method": {"name": "r²SCAN", "program": "The DFT code and BoltzTraP2 26.3.1", "known_error": "In our tests on 28 metals, its plasma frequencies missed the measured ones by 13% in the median and were mostly too high, most of all in the magnets Fe and FeSn, at 1.7 and 2.6 times the measured."}, "notes": ["BoltzTraP2 interpolated the bands from 2696 irreducible k-points. The sums over the Fermi surface are at 300 K, without spin–orbit coupling. The plasma frequency is Drude's, unscreened. All electrons are taken to have one mean free path λ, which isn't calculated. Correlations that make electrons heavier are left out."], "structure": {"cell": {"a": 4.35, "c": 6.211}, "sites": [["Mg", "1a", 0, 0, 0], ["Mg", "1d", 0.5, 0.5, 0.5], ["Rh", "4i", 0, 0.5, 0.2392], ["Sn", "1b", 0, 0, 0.5], ["Ge", "1c", 0.5, 0.5, 0]], "relaxed_in": "r²SCAN", "starting_structure": "a calculated one from the Open Quantum Materials Database"}, "values": {"plasma_frequency_eV": 4.35, "rms_fermi_velocity_1e5_m_per_s": 5.29, "resistivity_times_mean_free_path_1e-16_ohm_m2": 17.5, "lowest_plasma_frequency_eV": 4.29, "highest_plasma_frequency_eV": 4.37, "resistivity_times_mean_free_path_along_best_axis_1e-16_ohm_m2": 16.9, "resistivity_times_mean_free_path_along_worst_axis_1e-16_ohm_m2": 17.8}, "ground_state": {"method": "r²SCAN", "program": "dft", "energy_above_hull_meV_per_atom": 9, "magnetic_order": "none"}, "notes_on_the_results": {"notes": ["The plasma frequency is 4.37 eV in the ab plane and 4.29 along c, with a root mean square of 4.35. On their own k-mesh, these sums have 0.38 states per eV and atom at the Fermi level.", "The resistivity times λ is 17.8 × 10⁻¹⁶ Ω m² in the ab plane and 16.9 along c, with a harmonic mean of 17.5."]}, "run_times": {"this_property": ["r²SCAN single point with band energies, 2 runs (8 atoms, 392 k-points): 15 s (bands at 75 k-points) and 15 s (bands at 168 k-points) on 4 vCPUs (AMD EPYC).", "r²SCAN single point with band energies, 8 runs (8 atoms, 392 k-points): from 8 s (bands at 396 k-points) to 26 s (bands at 1,348 k-points) on 16 vCPUs, summing to 1.7 min.", "BoltzTraP2, band interpolation and Boltzmann transport, 5 runs (8 atoms, 8 bands): from 6 s (75 irreducible k-points) to 49 s (2,696 irreducible k-points) on 4 vCPUs, summing to 90 s.", "Together these used 36 vCPU-minutes."]}}